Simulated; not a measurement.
{"formula": "SrCu2O2", "space_group": "I4_1/amd", "property": "phonon-limited carrier mobility", "of": {"carriers": "electrons"}, "method": {"name": "Iterated Boltzmann equation with all phonons and electron–phonon matrix elements in PBEsol at the structure given, dipoles and quadrupoles included, on bands that our own script fitted to HSE06's, with spin–orbit coupling in the bands but not in the permittivities", "program": "ABINIT 10.8.3, and our DFT code for HSE06's bands", "known_error": "It leaves out defects, dopants, polarons and two-phonon scattering, and in our tests ten mobilities of crystals without oxygen came out 0.7 to 3.2 times those measured, and those of KTaO₃'s and anatase's electrons, which lie in bands of d states, five and eight times."}, "notes": ["The conductivity mass is the harmonic mean over three axes.", "Values without an axis are means over directions.", "The acoustic phonons' share is that of the resistivity's mean over directions, on the coarser mesh of wavevectors.", "The remaining notes are on the crystal's structure and ground state.", "r²SCAN binds monovalent Cu in oxides too weakly against divalent Cu and the metal, by about 0.1 eV for each Cu atom in our test against measurement. So it makes Cu₂O unstable against CuO and Cu, though the real one is stable.", "r²SCAN puts Cu's and Ag's filled d levels too high, so such a compound's gap is typically 0.8 to 1.5 eV too narrow, and can close."], "caution": "Some of these results are doubtful; see the notes after them.", "values": {"drift_mobility_300K_cm2_per_V_s": 130, "drift_mobility_by_axis_300K_cm2_per_V_s": {"a": 130, "c": 120}, "weighted_mobility_300K_cm2_per_V_s": 21, "diffusion_coefficient_300K_cm2_per_s": 3.4, "momentum_relaxation_time_300K_fs": 24, "acoustic_branches_share_of_resistance_to_nearest_5_percent": 0, "conductivity_mass_300K_in_electron_masses": 0.34, "conductivity_mass_by_axis_300K_in_electron_masses": {"a": 0.29, "c": 0.48}, "density_of_states_mass_of_all_valleys_300K_in_electron_masses": 0.3, "effective_density_of_states_300K_1e19_per_cm3": 0.41, "modelled_seebeck_coefficient_at_1e18_per_cm3_300K_microvolt_per_K": -320, "modelled_highest_power_factor_300K_microwatt_per_cm_K2": 3.8, "electronic_permittivity": 5.1, "static_permittivity": 14.4, "highest_phonon_energy_meV": 80}, "structure": {"origin_choice": 2, "cell": {"a": 5.458, "c": 9.796}, "sites": [["Sr", "4a", 0, 0.75, 0.125], ["Cu", "8d", 0, 0, 0.5], ["O", "8e", 0, 0.25, 0.1251]], "relaxed_in": "r²SCAN", "starting_structure": "a calculated one from the Materials Project"}, "ground_state": {"method": "r²SCAN", "program": "our DFT code", "energy_above_hull_meV_per_atom": 29, "magnetic_order": "none"}, "notes_on_the_results": {"notes": ["The electrons lie in one valley at Γ.", "The permittivities are PBEsol's, with its gap widened by 1.44 eV, as much as HSE06 widens it between PBEsol's edges. 1/ε∞ − 1/ε₀, together with the polar phonons' energy, sets how strongly those of long wavelength scatter. At shorter wavelengths the scattering keeps more of PBEsol's own screening.", "The Seebeck coefficient and the power factor are from a model with these carriers alone, in which the conductivity is a power of the energy, fitted to the Boltzmann equation's solution. The power factor is the highest within the doping that the model covers, at about 10¹⁹ per cm³. The model leaves out scattering by dopants, screening by their carriers, and phonon drag. In our tests on 19 samples of seven crystals, within the doping that it covers, it gave 0.3 to 1.4 times the measured Seebeck coefficients, and typically 0.8 times. It gave 1.2 to 6 times four measured power factors. Whether a crystal with so wide a gap can be doped that far isn't calculated.", "With PBEsol's own bands (conductivity mass 0.62 mₑ) and electronic permittivity (6.3), the mobility would be about 0.35 times as high. With a third as many wavevectors for the carriers, the mobility is 14% higher, so a finer mesh would probably lower it further. That is for the mean. The coarser mesh gives 150 in the basal plane and 130 along c."]}, "run_times": {"this_property": ["ABINIT, PBEsol search for band valleys with its ground state (10 atoms, bands with spin–orbit coupling): 99 min on 32 vCPUs (AMD EPYC).", "ABINIT, PBEsol DFPT electron–phonon coupling with its ground state and iterative Boltzmann mobilities (10 atoms, 3×3×3 q-mesh, k-meshes up to 54×54×54 near the band edge, bands with spin–orbit coupling): 9.0 h on 60 vCPUs (AMD EPYC)."]}}